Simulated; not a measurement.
{"formula": "NiHfTe", "space_group": "Cmcm", "property": "one free layer's structure and bands, and the energy to peel it off the crystal", "method": {"name": "r²SCAN+rVV10", "program": "dft", "known_error": "In our tests its exfoliation energies lay within the wide scatter of measurements for three crystals and 35% under the one measurement for a fourth, and of gapless layers only graphene has been compared, whose work function it put 0.3 eV too low."}, "notes": ["The layer's values leave out spin–orbit coupling.", "The shortest contact between the crystal's layers is Te–Te.", "The layer was relaxed with about 14 Å of vacuum between its images, keeping its symmetry, and wasn't tested for distortions or unstable vibrations. Its cell is converged to about 0.3% by its stress, with any steps made between relaxations in fixed cells.", "The space group and the ground state are the bulk crystal's, as are the sizes of the errors in the later notes, though their warnings about the method hold for the layer too."], "values": {"exfoliation_energy_meV_per_Å2": 25.4, "exfoliation_energy_meV_per_atom": 56, "layer_band_gap_eV": 0.0, "layer_states_at_fermi_level_per_eV_per_atom": 0.48, "layer_work_function_eV": 4.34, "layer_magnetic_order": "none", "layer_thickness_between_outermost_nuclei_Å": 6.33, "layer_strain_when_freed_percent": {"least": -0.2, "greatest": 0.3}, "layer_spacing_in_the_crystal_Å": 9.53, "shortest_contact_between_layers_Å": 4.12}, "structure": {"free_layer": {"layer_group_in_its_standard_setting": "pmma", "cell": {"a": 3.344, "b": 3.976, "gamma": 90.0}, "columns": ["element", "x", "y", "height_Å"], "atoms": [["Ni", 0.0, 0.75, -0.654], ["Ni", 0.0, 0.25, 0.654], ["Hf", 0.5, 0.25, -1.39], ["Hf", 0.5, 0.75, 1.39], ["Te", 0.0, 0.75, -3.163], ["Te", 0.0, 0.25, 3.163]], "relaxed_in": "r²SCAN+rVV10"}, "bulk_crystal": {"cell": {"a": 3.351, "b": 19.064, "c": 3.963}, "sites": [["Ni", "4c", 0, 0.0345, 0.25], ["Hf", "4c", 0, 0.4268, 0.25], ["Te", "4c", 0, 0.166, 0.25]], "relaxed_in": "r²SCAN+rVV10", "starting_structure": "a calculated one from the Alexandria database"}}, "ground_state": {"method": "r²SCAN+rVV10", "program": "dft", "energy_above_hull_meV_per_atom": 108, "magnetic_order": "none"}, "run_times": {"this_property": ["r²SCAN+rVV10 single point, 5 runs (6 atoms): from 17 s to 55 s (both of those: 1,666 k-points) on 16 vCPUs (Intel Xeon), summing to 2.4 min.", "r²SCAN+rVV10 single point, 2 runs (6 atoms, 238 k-points, cell with vacuum): 20 to 34 s each on 4 vCPUs (Intel Xeon).", "r²SCAN+rVV10 relaxation in a fixed cell, 4 runs (6 atoms, 238 k-points, cell with vacuum): from 11 s (4 steps) to 21 s (5 steps) on 16 vCPUs (Intel Xeon), summing to 64 s.", "r²SCAN+rVV10 single point with band energies (6 atoms, 238 k-points, bands at 186 k-points, cell with vacuum): 16 s on 16 vCPUs (Intel Xeon).", "Together these used 63 vCPU-minutes."]}}